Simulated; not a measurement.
{"formula": "MgS2O7", "space_group": "P-1", "property": "doping limits", "method": {"name": "r²SCAN supercells of the charged native defects, at one k-point, corrected for their size, and set against HSE06's band edges", "program": "VASP 6.6.1, with our DFT code for the band edges and the permittivity, and pydefect 0.10.1 for the correction", "known_error": "Where two crystals' limits differed by 0.75 eV or more, the one with the lower value had reached the higher measured carrier density in 26 of 26 p-type pairs, mostly against three oxides, and 36 of 47 n-type ones, and in wide gaps the limits can be too hopeful by 0.7 eV or more."}, "notes": ["The limits are from vacancies of Mg, S and O; the vacancy of a whole S₂O₇ ion; interstitial Mg, S and O; the antisites O on Mg, O on S, Mg on O, S on O, S on Mg and Mg on S. Of the sites of O, only three were calculated. Net charges are in brackets, with any spin. With its electrons paired, each is taken at its usual charges, or, if it has none, at growing charges of both signs, up to one that is too great for it, and beyond 4 only as far as its ions' full charges lead. Unpaired electrons are tried where one of those states has a level for them. A listed state needn't be the defect's stable one anywhere in the gap, and at a high charge may include carriers that the host traps beside it. No molecular ion was calculated as an interstitial. The supercell has 60 atoms, and its images lie 9.6 Å apart. There, at one mean-value k-point, away from Γ, VASP relaxed 122 defect structures with PBEsol, and then, with r²SCAN, each defect's best at each charge that it held. A relaxation stops, often at its first step in the second functional, once it is predicted to gain under 4 meV more in the first or 8 meV in the second, and that gain is counted. One that runs out of steps may have up to 50 meV left. The size correction (after Kumagai and Oba) uses a static permittivity of 3.8 to 5.1 by axis.", "A limit is the Fermi level at which the first of these native defects costs nothing, and says nothing of whether a dopant dissolves or is shallow.", "Aligned by the mean electrostatic potential, HSE06's valence-band top lies 0.87 eV below r²SCAN's, and its conduction-band bottom 0.44 eV above r²SCAN's, whose gap is 6.55 eV with the supercell's settings. HSE06 can make a gap this wide too narrow, and both limits too hopeful. In our tests the limits were up to 0.7 eV too hopeful in main-group oxides and nitrides, and the gaps fell shortest in salts, while those of titanates and a tantalate were about right. The chemical potentials are bounded by the crystal's competing phases, calculated in our DFT code with r²SCAN at 0 K, and by O₂ at 1000 K and 1 bar, with free energies from CODATA and the NIST-JANAF tables. Any lower form of its own formula is ignored.", "The remaining notes are on the crystal's structure and ground state.", "The gap in r²SCAN is typically 20 to 30% too narrow, by our tests."], "values": {"host_band_gap_eV": 7.86, "p_type_limit_above_valence_band_eV": null, "n_type_limit_below_conduction_band_eV": null, "growth_for_these_limits": "the best for each doping"}, "structure": {"cell": {"a": 4.912, "b": 6.978, "c": 8.241, "alpha": 92.39, "beta": 94.72, "gamma": 105.92}, "sites": [["Mg", "1a", 0, 0, 0], ["Mg", "1h", 0.5, 0.5, 0.5], ["S", "2i", 0.0032, 0.6427, 0.2661], ["S", "2i", 0.3689, 0.7506, 0.811], ["O", "2i", 0.0885, 0.8072, 0.1643], ["O", "2i", 0.1597, 0.3208, 0.6034], ["O", "2i", 0.159, 0.8596, 0.8199], ["O", "2i", 0.2175, 0.5245, 0.8624], ["O", "2i", 0.2308, 0.5571, 0.3155], ["O", "2i", 0.3969, 0.1894, 0.0633], ["O", "2i", 0.4464, 0.7294, 0.6469]], "relaxed_in": "r²SCAN", "starting_structure": "a calculated one from the Materials Project"}, "ground_state": {"method": "r²SCAN", "program": "our DFT code", "energy_above_hull_meV_per_atom": 0, "magnetic_order": "none"}, "notes_on_the_results": {"notes": ["p-type limit: not settled, since the whole cell rearranged around one form of the O vacancy (2+), which might pin first. The structures that did settle put it at 0.28 eV or more, counted from the valence-band top into the gap. With the Fermi level at that value, the O vacancy (2+) costs nothing. This is with chemical potentials, counted from the elements at 0 K, of −7.89 eV for Mg, −1.17 eV for S and −1.10 eV for O, in equilibrium with O₂ gas at 1000 K and 1 bar and solid SO₃ from the Materials Project.", "In that growth, with the Fermi level at the valence-band top, the formation energies, in the order in which the donors would pin it, are −0.56 eV for the O vacancy (2+), −0.51 eV for interstitial Mg (2+), −0.16 eV for the S₂O₇ vacancy (2+), 0.19 eV for the O vacancy (+, spin 1/2), 0.63 eV for Mg on O (2+), 1.40 eV for S on Mg (4+), 1.17 eV for S on Mg (3+, spin 1/2), 1.06 eV for S on O (2+), 1.60 eV for Mg on O (3+, spin 1/2), 2.20 eV for Mg on O (4+), 1.59 eV for S on O (+, spin 1/2), 5.40 eV for O on Mg (2+, spin 1), 3.27 eV for interstitial Mg (+, spin 1/2), 7.15 eV for O on S (2+), 4.27 eV for Mg on O (+, spin 1/2), 5.76 eV for O on Mg (+, spin 1/2) and 6.25 eV for O on S (+, spin 1/2). Where a defect costs more at a greater charge, by these energies it never takes that charge with the Fermi level in the gap. For interstitial S (6+) and a lower form of Mg on O (4+) there is only a rough estimate from PBEsol, by which each would pin the Fermi level later. Around the O vacancy (2+), one S atom nearby moves 1.3 Å away from the site, and then has 3 O at 1.43 Å.", "n-type limit: not settled, since a calculation gave no energy for Mg on S (4−), which might pin first. The structures that did settle put it at 3.06 eV or more, counted from the conduction-band bottom into the gap. With the Fermi level at that value, the Mg vacancy (2−) costs nothing. This is with chemical potentials, counted from the elements at 0 K, of −5.82 eV for Mg, 0.00 eV for S and −1.73 eV for O, in equilibrium with elemental S and solid MgSO₄ from the Materials Project.", "In that growth, with the Fermi level at the conduction-band bottom, the formation energies, in the order in which the acceptors would pin it, are −6.12 eV for the Mg vacancy (2−), −5.96 eV for interstitial O (2−), −8.05 eV for O on Mg (4−), −3.53 eV for S on O (2−), −1.59 eV for interstitial O (−, spin 1/2), −4.55 eV for O on Mg (3−, spin 1/2), −2.01 eV for O on Mg (2−), −0.86 eV for S on O (−, spin 1/2), −0.53 eV for the Mg vacancy (−, spin 1/2), 1.46 eV for O on S (3−, spin 1/2), 3.24 eV for O on S (2−), 2.60 eV for O on Mg (−, spin 1/2) and 5.64 eV for O on S (−, spin 1/2). For the S vacancy (6−), O on Mg (5−), O on S (4−), O on S (6−), O on S (8−), Mg on O (2−), Mg on O (4−), a lower form of S on O (2−) and S on O (4−) there is only a rough estimate from PBEsol, by which each would pin the Fermi level later. Around the Mg vacancy (2−), its 6 nearest O (at first 2.05 Å away) move about 0.1 Å outwards.", "O on Mg (4+), O on Mg (3+), O on S (4+), O on S (3+), S on O (4+) and S on O (3+) are left out, since each doesn't hold that charge here, and takes electrons from the valence band or from distant atoms. Whether a defect holds a charge was tested only in PBEsol or r²SCAN, so a state that is left out might be held with the Fermi level between r²SCAN's band edge and HSE06's. One of the runs for each of O on Mg (4−) and O on Mg (3−, spin 1/2) gave no usable energy, so a cheaper form may have been missed. A hole or an electron in a wide orbital that is made of a band's own states is taken to move with that band's edge from r²SCAN to HSE06. The formation energies above include that change, which is 0.87 eV for O on Mg (2+, spin 1) and 0.87 eV for O on Mg (+, spin 1/2)."]}, "run_times": {"this_property": ["Our DFT code, r²SCAN single point (20 atoms, 40 k-points): 12 s on 4 vCPUs (Intel Xeon 6975P-C).", "Our DFT code, HSE06 single point (20 atoms, 24 k-points): 55 s on 16 vCPUs (Intel Xeon).", "Our DFT code, r²SCAN single point with band energies (20 atoms, 72 k-points, bands at 4 k-points): 14 s on 4 vCPUs (AMD EPYC 9R45).", "Our DFT code, r²SCAN DFPT Γ-point phonons, permittivity and Born charges with their ground state (20 atoms, 40 k-points, further k-points of its own for the field's response): 4 s on one H100 GPU.", "pydefect, finite-size charge corrections, 147 runs: 1 to 4 s each on 4 vCPUs, summing to 5.9 min.", "Our DFT code, r²SCAN DFPT permittivity and Born charges with their ground state (20 atoms, 40 k-points, further k-points of its own for the field's response): 28 s on 16 vCPUs (Intel Xeon).", "Our DFT code, RPA@r²SCAN dielectric matrix at one q-point with its ground state (20 atoms, 4 k-points, 1,127 empty bands, 150 eV screening cutoff): 20 s on 16 vCPUs (AMD EPYC).", "Our DFT code, DD-RSH-CAM single point (20 atoms, 24 k-points): 68 s on 16 vCPUs (AMD EPYC).", "Its runs, timed or not, include those on the perfect crystal, and any on an element, but not those behind its hull of competing phases."]}}